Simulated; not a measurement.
{"formula": "Rb2RuF8", "space_group": "C2/m", "property": "orbital make-up of the electronic states", "method": {"name": "r²SCAN, with Löwdin's projections of the states", "program": "our DFT code", "known_error": "In our tests on 61 crystals, our DFT code and VASP agreed within 0.05 eV on a centre and 1 point on a share nine times in ten, but another choice of orbitals often changes a share by 10 to 60% of itself, and typically moves a centre by 0.1 eV, or by 0.3 for an early metal's d and 0.7 for a metal's p."}, "notes": ["Our DFT code projects the states on free atoms' orbitals, made orthogonal by Löwdin's method, and our own script averages over energy, so counts and shares are approximate.", "A shell's centre is the mean energy of the middle 80% of its filled states, over all its element's atoms, and its marks are the means around their 10% and 90% points. Its count includes its share of the bonds, so a formally empty shell has one too.", "What a shell has below the lowest energy that is counted, as in the 2s bands of N, O and F, is left out, so its count can be short.", "Energies are from the valence-band top, and states are counted down to −12 eV, or −17 for Rb 4p. A shell may have gaps between its marks, so its centre is a mean and needn't be a level. Weight in a distant band can pull a mark far out, and the centre too.", "The shares of the highest filled and the lowest empty state are means over any states that are degenerate with them. Those within 0.3 eV can differ, since a flatter band nearby can outweigh that state.", "The rest of the states lies in shells that aren't named, such as most elements' outer s, or in no orbital, as between the atoms. Most metals' empty p shells aren't projected on, so their neighbours' counts and shares take in part of that weight.", "These states are calculated without spin–orbit coupling, which would split Rb 4p.", "The remaining notes are on the crystal's structure and ground state.", "r²SCAN can choose the wrong magnetic order, or give one to a crystal that really has none."], "caution": "The crystal's structure or ground state is in some doubt; see the notes after the results.", "structure": {"cell": {"a": 11.521, "b": 8.273, "c": 5.053, "beta": 113.43}, "sites": [["Rb", "4i", 0.3269, 0, 0.6994], ["Ru", "2a", 0, 0, 0], ["F", "4i", 0.0983, 0, 0.7841], ["F", "4i", 0.4339, 0, 0.3017], ["F", "8j", 0.1064, 0.159, 0.2382]], "relaxed_in": "r²SCAN", "starting_structure": "a calculated one from the Alexandria database"}, "values": {"filled_shells": {"Rb 4p": {"electrons_per_atom": 6.0, "centre_eV": -7.17, "lower_mark_eV": -7.3, "upper_mark_eV": -6.6}, "Ru 4d": {"electrons_per_atom": 5.2, "centre_eV": -4.28, "lower_mark_eV": -6.1, "upper_mark_eV": -0.2}, "F 2p": {"electrons_per_atom": 5.5, "centre_eV": -2.47, "lower_mark_eV": -5.1, "upper_mark_eV": -0.5}}, "shares_within_0.3_eV_of_the_valence_band_top_percent": {"F 2p": 74, "Ru 4d": 25, "the rest": 2}, "shares_within_0.3_eV_of_the_conduction_band_bottom_percent": {"Ru 4d": 66, "F 2p": 31, "the rest": 2}, "shares_of_the_highest_filled_state_percent": {"F 2p": 97, "Ru 4d": 2}, "shares_of_the_lowest_empty_state_percent": {"Ru 4d": 67, "F 2p": 30, "the rest": 3}, "other_spins_edge_below_the_valence_band_top_eV": 0.17, "other_spins_edge_above_the_conduction_band_bottom_eV": 0.0, "top_and_bottom_have_opposite_spins": false}, "ground_state": {"method": "r²SCAN", "program": "our DFT code", "energy_above_hull_meV_per_atom": 43, "magnetic_order": "ferrimagnetic", "kind_of_order_is_decided_in_this_method": false}, "notes_on_the_results": {"notes": ["The highest energy at which Rb 4p holds most of the states is −6.91 eV, and the next band begins 0.70 eV above that.", "The remaining notes are on the crystal's structure and ground state.", "The magnetic order is undecided, since the lowest states are too close to rank with confidence.", "Without a U, the gap in r²SCAN of a compound with moments on an open d shell can be several times too narrow.", "The ground state leaves out spin–orbit coupling, which is strong on Ru, and can change or remove the moments, and with them the order and any gap."]}, "run_times": {"this_property": ["Our DFT code, r²SCAN single point with density of states (22 atoms, 48 k-points, 504-point k-mesh for the density of states, spin-polarised): 3.2 min on 16 vCPUs (Intel Xeon)."]}}